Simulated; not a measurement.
{"formula": "LaCdNpO6", "space_group": "P-31c", "property": "relaxed structure and formation energy", "method": {"name": "r²SCAN", "program": "dft", "known_error": "On compounds of Pa to Cm in our tests, with or without rVV10, it missed over 50 measured formation enthalpies by 0.07 to 0.08 eV per atom and 147 volumes by 2.2% on average."}, "notes": ["A learned potential took the relaxation's first steps, and DFT finished it. No distortion of lower symmetry was looked for, except any that an order of spins or orbitals brings, so the crystal may be unstable against one.", "The values with spin–orbit coupling rest on a further run, with no atom moved. All the others leave it out. With Pa to Cm we haven't tested the coupling's effect on the formation energy against measurement, and it can differ much between functionals and between programs.", "The hull is built from a list of measured and predicted phases of these elements, in the same method. Most of those were relaxed by a learned potential and then loosely by DFT, which in a few left the potential's cell as it was.", "In our tests the cohesive energies of Th to Cm missed by up to 1 eV per atom.", "Our list of phases has no other structure of this formula, so none was compared.", "Neptunium has no stable isotope, so this crystal is radioactive.", "Where empty 5f levels set the gap, that in r²SCAN can be far narrower than a hybrid functional's, and we haven't tested it against measurement.", "With spin–orbit coupling a gap in r²SCAN is usually too narrow, so it needn't be nearer the real one than the gap without."], "structure": {"cell": {"a": 5.629, "c": 10.243}, "sites": [["La", "2b", 0, 0, 0], ["Cd", "2c", "1/3", "2/3", 0.25], ["Np", "2d", "2/3", "1/3", 0.25], ["O", "12i", 0.0383, 0.371, 0.6383]], "relaxed_in": "r²SCAN", "before_relaxation": {"source": "a calculated one from the Alexandria database", "space_group": "P-31c", "cell": {"a": 5.673, "c": 10.325}, "sites": [["La", "2b", 0, 0, 0], ["Cd", "2c", "1/3", "2/3", 0.25], ["Np", "2d", "2/3", "1/3", 0.25], ["O", "12i", 0.0409, 0.3694, 0.6378]]}}, "values": {"formation_energy_eV_per_atom": -2.658, "energy_above_hull_meV_per_atom": 77, "cohesive_energy_eV_per_atom": 5.59, "band_gap_eV": 1.24, "gap_is_direct": true, "least_direct_gap_eV": 1.24, "density_g_per_cm3": 6.9, "volume_Å3_per_atom": 15.62, "magnetic_order": "none", "formation_energy_with_spin_orbit_eV_per_atom": -2.704, "band_gap_with_spin_orbit_eV": 1.0, "least_direct_gap_with_spin_orbit_eV": 1.0, "dimensions_of_bonding": 3, "is_polar": false, "nearest_neighbours_Å": {"Np–O": 2.02, "Cd–O": 2.3, "La–O": 2.44}, "neighbours": {"La": "6 O at 2.44 Å [LaO₆ octahedron]", "Cd": "6 O at 2.30 Å [CdO₆ octahedron, angles 76 to 97°]", "Np": "6 O at 2.02 Å [NpO₆ octahedron]", "O": "1 Np at 2.02 Å, 1 Cd at 2.30 Å and 1 La at 2.44 Å"}, "shortest_distances_of_other_pairs_Å": {"Cd–Np": 3.25}, "lowest_mixture_of_other_formulas": [{"formula": "La2NpO6", "space_group": "Cc", "share_of_atoms": 0.5, "formation_energy_eV_per_atom": -3.532, "structure_is_by_analogy": true}, {"formula": "Cd3NpO6", "space_group": "P2_1/c", "share_of_atoms": 0.278, "formation_energy_eV_per_atom": -1.993, "structure_is_by_analogy": true}, {"formula": "CdNpO4", "space_group": "Cmmm", "share_of_atoms": 0.167, "formation_energy_eV_per_atom": -2.478, "structure_is_by_analogy": true}, {"formula": "O2", "space_group": "C2/m", "share_of_atoms": 0.056, "formation_energy_eV_per_atom": -0.028, "structure_is_from": "the Materials Project"}], "energy_above_that_mixture_meV_per_atom": 77}, "notes_on_the_results": {"notes": ["Through its 6 O, La shares corners with 6 Cd and 6 Np. Through its 6 O, Cd shares edges with 3 Np, and corners with 6 La. Through its 6 O, Np shares edges with 3 Cd, and corners with 6 La.", "The formation energy is relative to double hcp La, hcp Cd, α-Np and O₂ molecules.", "No moments survive from a start with parallel spins.", "The band gap is direct, at M. The conduction bands are as low at A, to within 0.01 eV."]}, "run_times": {"relaxation_and_ground_state": ["The learned potential PET-OMat, first guess at the structure, which DFT may not use (18 atoms): 9 s on 4 vCPUs (AMD EPYC).", "r²SCAN single point, 3 runs (18 atoms): from 13 s (32 k-points) to 39 s (48 k-points, spin-polarised) on 4 vCPUs (Intel Xeon), summing to 85 s.", "r²SCAN single point (18 atoms, 48 k-points, spin-polarised): 38 s on 16 vCPUs (AMD EPYC).", "r²SCAN relaxation (18 atoms, 48 k-points, 4 steps): 40 s on 4 vCPUs (Intel Xeon).", "r²SCAN single point with band energies, 2 runs (18 atoms, 48 k-points): 19 s (bands at 12 k-points) and 31 s (bands at 36 k-points) on 4 vCPUs (Intel Xeon).", "r²SCAN+SOC single point with band energies, 2 runs (18 atoms, 32 k-points): 63 s (bands at 9 k-points) and 6.3 min (with a search for the band edges over many further k-points) on 16 vCPUs (Intel Xeon).", "Together these used 2.3 vCPU-hours."]}}